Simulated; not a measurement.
{"formula": "Mg6RhPd5", "space_group": "Cmmm", "property": "Bader charges", "method": {"name": "r²SCAN, with Bader's analysis of the density", "program": "our DFT code", "known_error": "In our tests on over 100 crystals, our DFT code's and VASP's mean charges of an element differed by 0.01 e in the median, and by about 0.3 e at most, in perchlorates, where our DFT code's match a calculation with all the electrons."}, "notes": ["Sites are numbered by element in the order of the structure's list, and are given only where an element's atoms differ by 0.05 e or more.", "A Bader charge is not an oxidation state: in a salt it's usually smaller, and in an alloy it also counts how the atoms share the space.", "Our own script averages the atoms' charges, and gives any maximum of the density on a bond between two like atoms of a non-metal or metalloid to those atoms.", "Electrons between the atoms, as in an electride, count as an atom's unless the density has a maximum there."], "structure": {"cell": {"a": 4.424, "b": 13.27, "c": 6.312}, "sites": [["Mg", "4k", 0, 0, 0.2459], ["Mg", "8n", 0, 0.3351, 0.2478], ["Rh", "2b", 0.5, 0, 0], ["Pd", "2c", 0.5, 0, 0.5], ["Pd", "4i", 0, 0.1675, 0], ["Pd", "4j", 0, 0.1679, 0.5]], "relaxed_in": "r²SCAN", "starting_structure": "a calculated one from the Alexandria database"}, "values": {"mean_charges_e": {"Mg": 1.58, "Rh": -1.78, "Pd": -1.54}, "charges_of_unlike_sites_e": {"Pd1": -1.57, "Pd2": -1.56, "Pd3": -1.51}, "mean_basin_volumes_Å3": {"Mg": 5.4, "Rh": 26.3, "Pd": 25.3}}, "ground_state": {"method": "r²SCAN", "program": "our DFT code", "energy_above_hull_meV_per_atom": 0, "magnetic_order": "none"}, "run_times": {"this_property": ["Our DFT code, r²SCAN single point with Bader charges (12 atoms, 480 k-points): 43 s on 4 vCPUs (AMD EPYC)."]}}